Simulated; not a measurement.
{"formula": "CaTi4O9", "space_group": "P4/n", "property": "relaxed structure and formation energy", "method": {"name": "r²SCAN", "program": "dft", "known_error": "On oxides and halides in our tests, it missed measured formation enthalpies by 0.07 eV per atom and volumes by 1% on average. Its competing phases and elements may have used any of our builds. Put on one zero, their energies agreed within 0.13 meV per atom in nine of ten, but about one magnetic run in fifty ended in another state."}, "notes": ["The hull is built from a list of measured and predicted phases of these elements, in the same method. Most of those were relaxed by a learned potential and then loosely by DFT, which in a few left the potential's cell as it was.", "In our tests the cohesive energies of 22 transition metals missed by 0.4 eV per atom on average, and a compound carries its elements' errors in proportion.", "A label such as O1 counts that element's sites, in the structure's order.", "The formation energy is relative to fcc Ca, ω-Ti (lower in r²SCAN than its usual form) and O₂ molecules.", "The relaxed crystal is itself among the listed phases, one from the Materials Project.", "In a wide-gap oxide of Ti, V, Nb, Ta, Mo or W, the gap in r²SCAN is typically 0 to 15% below the measured edge of absorption, by our tests."], "structure": {"origin_choice": 2, "cell": {"a": 8.44, "c": 4.784}, "sites": [["Ca", "2c", 0.25, 0.25, 0.3318], ["Ti", "8g", 0.0384, 0.657, 0.1445], ["O", "2a", 0.25, 0.75, 0], ["O", "8g", -0.0028, 0.3235, 0.515], ["O", "8g", 0.0434, 0.1452, 0.0067]], "relaxed_in": "r²SCAN", "before_relaxation": {"source": "a calculated one from the Materials Project", "space_group": "P4/n", "origin_choice": 2, "cell": {"a": 8.521, "c": 5.231}, "sites": [["Ca", "2c", 0.25, 0.25, 0.3665], ["Ti", "8g", 0.0329, 0.6601, 0.1198], ["O", "2a", 0.25, 0.75, 0], ["O", "8g", 0.0095, 0.3195, 0.5696], ["O", "8g", 0.0439, 0.1439, 0.0365]]}}, "values": {"formation_energy_eV_per_atom": -3.259, "energy_above_hull_meV_per_atom": 114, "cohesive_energy_eV_per_atom": 6.57, "band_gap_eV": 3.03, "gap_is_direct": false, "least_direct_gap_eV": 3.06, "density_g_per_cm3": 3.66, "volume_Å3_per_atom": 12.17, "magnetic_order": "none", "dimensions_of_bonding": 3, "is_polar": false, "nearest_neighbours_Å": {"Ti–O": 1.66, "Ca–O": 2.39}, "neighbours": {"Ca": "8 O (4 at 2.39 and 4 at 2.50 Å)", "Ti": "5 O (1 at 1.66 and 4 at 1.95 to 2.07 Å) [TiO₅ square pyramid]", "O1": "4 Ti at 2.07 Å", "O2": "1 Ti at 1.66 Å and 1 Ca at 2.39 Å", "O3": "3 Ti (1 at 1.95, 1 at 1.96 and 1 at 2.03 Å) and 1 Ca at 2.50 Å"}, "shortest_distances_of_other_pairs_Å": {"Ti–Ti": 3.06, "Ca–Ti": 3.42}, "lowest_mixture_of_other_formulas": [{"formula": "CaTi2O5", "space_group": "Pbam", "share_of_atoms": 0.571, "formation_energy_eV_per_atom": -3.408, "structure_is_by_analogy": true}, {"formula": "TiO2", "space_group": "I4_1/amd", "share_of_atoms": 0.429, "formation_energy_eV_per_atom": -3.326, "structure_is_from": "the Materials Project"}], "energy_above_that_mixture_meV_per_atom": 114}, "notes_on_the_results": {"notes": ["DFT reaches this structure both by itself and after a learned potential has taken the relaxation's first steps. No distortion of lower symmetry was looked for, except any that an order of spins or orbitals brings, so the crystal may be unstable against one.", "Through its 8 O, Ca shares edges with 4 Ti, and corners with 8 Ti. Through its 5 O, Ti shares edges with 1 Ca and 3 Ti, and corners with 2 Ca and 3 Ti (Ti–O–Ti 136 to 141°).", "Another structure of this formula, one built by analogy in space group Pmmn, lies 83 meV per atom below the crystal. That structure has a formation energy of −3.342 eV per atom and 12.7 Å³ per atom, and is listed with 28 atoms in its primitive cell. On its own mesh of k-points, that structure's gap is 3.0 eV in r²SCAN.", "The TiO₂ in the mixture lies 14 meV per atom below its usual form, which is in space group P4_2/mnm (COD 9001681).", "No moments survive from a start with parallel spins.", "The band gap is indirect, from Z to Γ. The least direct gap lies at Γ."]}, "run_times": {"relaxation_and_ground_state": ["The learned potential PET-MAD, first guess at the structure, which DFT may not use (28 atoms): 21 s on 4 vCPUs (AMD EPYC).", "r²SCAN single point, 2 runs (28 atoms, spin-polarised): 19 s (24 k-points) and 26 s (45 k-points) on 4 vCPUs (AMD EPYC).", "r²SCAN single point (28 atoms, 128 k-points): 10 s on 16 vCPUs (AMD EPYC).", "r²SCAN relaxation (28 atoms, 45 k-points, 6 steps): 12 s on 16 vCPUs (AMD EPYC).", "r²SCAN relaxation, 2 runs (28 atoms, 16 k-points): 12 s (2 steps) and 27 s (7 steps) on 4 vCPUs (AMD EPYC).", "r²SCAN single point with band energies (28 atoms, 24 k-points, bands at 42 k-points): 9 s on 16 vCPUs (AMD EPYC).", "r²SCAN single point with band energies (28 atoms, 24 k-points, bands at 12 k-points): 11 s on 4 vCPUs (AMD EPYC).", "Together these used 16 vCPU-minutes."]}}